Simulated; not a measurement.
{"formula": "Y5InGe2", "space_group": "I4/mcm", "property": "orbital make-up of the electronic states", "method": {"name": "r²SCAN, with Löwdin's projections of the states", "program": "our DFT code", "known_error": "In our tests on 61 crystals, our DFT code and VASP agreed within 0.05 eV on a centre and 1 point on a share nine times in ten, but another choice of orbitals often changes a share by 10 to 60% of itself, and typically moves a centre by 0.1 eV, or by 0.3 for an early metal's d and 0.7 for a metal's p."}, "notes": ["Our DFT code projects the states on free atoms' orbitals, made orthogonal by Löwdin's method, and our own script averages over energy, so counts and shares are approximate.", "A shell's centre is the mean energy of the middle 80% of its filled states, over all its element's atoms, and its marks are the means around their 10% and 90% points. Its count includes its share of the bonds, so a formally empty shell has one too.", "Energies are from the Fermi level, and states are counted down to −17 eV. A shell may have gaps between its marks, so its centre is a mean and needn't be a level. Weight in a distant band can pull a mark far out, and the centre too.", "Densities of states are of both spins, and are converged to about 5%, except beside narrow peaks and in dips. Those at the Fermi level are averaged over about 0.1 eV, so beside a steep edge they take in its tail.", "The rest of the states lies in shells that aren't named, such as most elements' outer s, or in no orbital, as between the atoms. Most metals' empty p shells aren't projected on, so their neighbours' counts and shares take in part of that weight.", "The d shell of Y is wide enough to take in part of the neighbours' states, so its weight in the filled states and at the Fermi level can be too high.", "These states are calculated without spin–orbit coupling, which would split In 5p."], "caution": "The crystal's structure or ground state is in some doubt; see the notes after the results.", "structure": {"cell": {"a": 7.865, "c": 13.796}, "sites": [["Y", "4c", 0, 0, 0], ["Y", "16l", 0.1587, 0.6587, 0.1398], ["In", "4a", 0, 0, 0.25], ["Ge", "8h", 0.3537, 0.8537, 0]], "relaxed_in": "r²SCAN", "starting_structure": "a calculated one from the Alexandria database"}, "values": {"filled_shells": {"Y 4d": {"electrons_per_atom": 1.9, "centre_eV": -1.85, "lower_mark_eV": -5.8, "upper_mark_eV": -0.4}, "In 5s": {"electrons_per_atom": 1.2, "centre_eV": -5.75, "lower_mark_eV": -6.0, "upper_mark_eV": -4.0}, "In 5p": {"electrons_per_atom": 2.8, "centre_eV": -1.5, "lower_mark_eV": -3.3, "upper_mark_eV": -0.7}, "Ge 4s": {"electrons_per_atom": 1.4, "centre_eV": -8.55, "lower_mark_eV": -9.3, "upper_mark_eV": -6.7}, "Ge 4p": {"electrons_per_atom": 3.2, "centre_eV": -2.34, "lower_mark_eV": -3.7, "upper_mark_eV": -1.0}}, "states_at_the_fermi_level_per_eV_per_atom": 0.52, "mean_states_per_eV_per_atom_in_ranges_from_the_fermi_level": {"−1.5 to 0 eV": 0.7, "−0.3 to 0 eV": 0.38, "0 to 0.3 eV": 1.03, "0 to 1.5 eV": 0.85}, "shares_at_the_fermi_level_percent": {"Y 4d": 82, "Ge 4p": 6, "In 5p": 3, "the rest": 9}, "states_at_the_fermi_level_per_eV_per_atom_of_its_element": {"Y 4d": 0.68, "In 5s": 0.006, "In 5p": 0.13, "Ge 4s": 0.009, "Ge 4p": 0.11}}, "ground_state": {"method": "r²SCAN", "program": "our DFT code", "energy_above_hull_meV_per_atom": 9, "magnetic_order": "ferromagnetic", "kind_of_order_is_decided_in_this_method": false}, "notes_on_the_results": {"notes": ["Within 1.5 eV of the Fermi level the density of states, per eV and atom and averaged over about 0.1 eV, is highest (1.38) at +0.35 eV. It stays above half of that from +0.08 to +1.03 eV. Within 1.5 eV of the Fermi level it is lowest (0.33) at −0.25 eV.", "The remaining notes are on the crystal's structure and ground state.", "The magnetic order is undecided, since a rougher run with opposed spins, which are slight within the atomic spheres, ended near or below parallel spins and wasn't followed up. DFT often gives a metal weak moments that the real one lacks, so this one's may not be real."]}, "run_times": {"this_property": ["Our DFT code, r²SCAN single point with density of states (16 atoms, 5×5×5 k-mesh, 10×10×10 k-mesh for the density of states, spin-polarised): 45 s on 16 vCPUs (AMD EPYC)."]}}